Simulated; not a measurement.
{"formula": "CaIr2O6", "space_group": "Pnma", "property": "magnetic moments under pressure", "method": {"name": "r²SCAN, from cells of slightly less and more volume with the shape and atoms relaxed, at 0 K", "program": "our DFT code", "known_error": "In our tests of r²SCAN on three strongly magnetic metals, the net moment's fall with pressure was within 12% of the measured one in two of them, but three times too small in YFe₂, and in 29 crystals whose d ln m/d ln V was 1 or more, another meta-GGA found no magnetic order in half, and typically differed by a factor of two in the rest."}, "notes": ["The values leave out spin–orbit coupling.", "The remaining notes are on the crystal's structure and ground state.", "Without a U, r²SCAN can turn an insulating oxide or halide with moments into a metal.", "The magnetic orders were compared without spin–orbit coupling, which is strong on Ir, and can change which is lowest.", "r²SCAN can give a metal moments that are too large, or that the real one lacks, and can choose the wrong order."], "caution": "The crystal's structure or ground state is in some doubt; see the notes after the results.", "structure": {"cell": {"a": 10.926, "b": 7.276, "c": 5.285}, "sites": [["Ca", "4c", 0.0454, 0.25, 0.0398], ["Ir", "8d", 0.1386, 0.5013, 0.5593], ["O", "4c", 0.1461, 0.25, 0.4345], ["O", "4c", 0.3738, 0.25, 0.1861], ["O", "8d", 0.0237, 0.5428, 0.2731], ["O", "8d", 0.2143, 0.0653, 0.8777]], "relaxed_in": "r²SCAN", "starting_structure": "a guess, made by putting other elements into another crystal's structure, and relaxing or resizing it with learned potentials"}, "values": {"log_moment_slope_with_log_volume": 1.08, "hydrostatic_bulk_modulus_GPa": 157}, "ground_state": {"method": "r²SCAN", "program": "our DFT code", "energy_above_hull_meV_per_atom": 4, "magnetic_order": "antiferromagnetic"}, "notes_on_the_results": {"notes": ["With 2% less and more volume (steps of 0.02 in ln V), and the shape and atoms relaxed, in the same magnetic order, the pressure changes by +3.28 and −3.01 GPa, which is a bulk modulus of 157 GPa. Each 1% of volume changes a by 0.29%, b by 0.30% and c by 0.41%.", "The integral of the spin density's size, which is 0.27 μB per atom, changes by −2.28% when squeezed and by +2.04% when stretched, so d ln m/d ln V is 1.08.", "The remaining notes are on the crystal's structure and ground state.", "An estimate puts this formula's other structure higher. It rests on a stored DFT result in VASP's r²SCAN, shifted by a fit to the scale of our DFT code's r²SCAN. Only the shift depends on a structure that a learned potential relaxed.", "Spin–orbit coupling takes the ground state's density of states at the Fermi level from 0.28 to 0.50 per eV per atom.", "By the formula's charges, its Ir has four 5d electrons, and in an octahedron spin–orbit coupling usually leaves such an ion with no moment (J = 0). So the real crystal may well have no moments on Ir, and no order of them. In our tests K₂OsBr₆ and Ba₂YIrO₆ kept their moments even with the coupling, though both are really non-magnetic (Warzanowski et al., doi:10.1103/PhysRevB.108.125120, 2023; and Hammerath et al., arXiv:1707.06027, 2017).", "Spin–orbit coupling takes the ground state's largest spin moment from 0.58 to 0.34 μB."]}, "run_times": {"this_property": ["Our DFT code, r²SCAN relaxation in a fixed cell, 6 runs (36 atoms, 210 k-points, spin-polarised): from 2.3 min (3 steps) to 4.0 min (5 steps) on 16 vCPUs (AMD EPYC), summing to 19 min."]}}